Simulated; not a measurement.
{"formula": "TaMo2O8", "space_group": "Cm", "property": "lattice thermal conductivity", "of": {"temperature_K": 300}, "method": {"name": "the phonons' Boltzmann equation by relaxation times, with three-phonon and isotope scattering but none by spins, and wave-like tunnelling between branches, on forces from r²SCAN+U", "program": "The DFT code and phono3py 4.13, with our own scripts for the force constants", "known_error": "In our tests near 300 K, some in PBEsol, crystals that were too anharmonic for this method or had imaginary modes came out at 0.3 to 4 times the measured value."}, "notes": ["The crystal is taken as perfectly ordered, and any mixing of its elements on one kind of site, as in a solid solution, would usually lower the conductivity, and greatly if their masses differ widely.", "The forces are those of the antiferromagnetic state that was calculated, at 0 K. Heat that the spins carry is left out, and so is their scattering of phonons. That scattering would lower the lattice's part, above all where the spins are disordered. In our test at 300 K, MnF₂, MnO and MnTe, and NiO and Fe₂O₃ with a U, came out at 0.7 to 1.4 times their measured conductivities, but Cr₂O₃ at 3.4 times.", "An element's sites are numbered in the order in which the structure lists them.", "Wavevectors q are in the reciprocal axes of the conventional cell.", "The values leave out spin–orbit coupling.", "The remaining notes are on the crystal's structure and ground state.", "The gap in r²SCAN+U may be too narrow, but a U on Mo or W can also open a gap in a crystal that is really a metal.", "r²SCAN+U can choose the wrong magnetic order, or give one to a crystal that really has none.", "A U can give moments to a compound with one d electron that really has none, as it does the metal SrVO₃, and VO₂, whose ions really pair."], "caution": "Some of these results are doubtful; see the notes after them.", "values": {"conductivity_W_per_m_K": null}, "structure": {"cell": {"a": 9.423, "b": 5.896, "c": 6.397, "beta": 96.24}, "sites": [["Ta", "2a", 0, 0, 0], ["Mo", "2a", 0.3617, 0, 0.3067], ["Mo", "2a", 0.6281, 0, 0.7107], ["O", "2a", 0.175, 0, 0.2404], ["O", "2a", 0.4055, 0, 0.5822], ["O", "2a", 0.6746, 0, 0.463], ["O", "2a", 0.8196, 0, 0.8572], ["O", "4b", 0.0837, 0.2287, 0.8494], ["O", "4b", 0.4309, 0.2476, 0.1986]], "relaxed_in": "r²SCAN+U (U = 2.7 eV on Mo)", "starting_structure": "a calculated one from the Alexandria database"}, "ground_state": {"method": "r²SCAN+U", "program": "dft", "energy_above_hull_meV_per_atom": 44, "magnetic_order": "antiferromagnetic"}, "notes_on_the_results": {"notes": ["The conductivity isn't settled, since the fitted force constants give imaginary phonons, among them a long sound wave of 4i cm⁻¹ at q = (0, 0, 1/9) (in the Brillouin zone of Cm), moving the atoms mostly along c, with 38% of its kinetic energy on Mo (20% on Mo1 and 18% on Mo2), 35% on Ta and 28% on O, which may be the fit's error or a real instability.", "With the imaginary modes simply left out, phono3py gives 2.1 W/(m K) at 300 K, as a mean over directions, with principal values from 1.2 to 2.7. That is by relaxation times and tunnelling, and without four-phonon scattering. It may be far off, and counts as no value. In our test in DFT, five real crystals with modes of up to 110i cm⁻¹ came out at 0.3 to 1.9 times their measured conductivities.", "A separate calculation of its harmonic spectrum, by frozen waves, found no imaginary mode at its own wavevectors."]}, "run_times": {"this_property": ["Drawing of randomly displaced supercells: 2 s on 4 vCPUs (Intel Xeon).", "r²SCAN+U single point, 74 runs (spin-polarised): from 27 s (66 atoms, 6 k-points) to 2.6 min (110 atoms, 12 k-points) on 16 vCPUs (AMD EPYC), summing to 78 min.", "PBEsol+U single point, 4 runs (22 atoms, spin-polarised): from 9 s (18 k-points, light settings) to 20 s (24 k-points) on 4 vCPUs (AMD EPYC), summing to 61 s.", "PBEsol+U single point (22 atoms, 120 k-points, spin-polarised): 21 s on 16 vCPUs (AMD EPYC).", "PBEsol+U search for the lowest filling of the orbitals, 2 runs (22 atoms, 8 k-points, spin-polarised, light settings): 8 to 41 s each on 4 vCPUs (AMD EPYC).", "PBEsol+U relaxation (22 atoms, 24 k-points, spin-polarised, 9 steps): 30 s on 16 vCPUs (AMD EPYC).", "PBEsol+U single point with band energies, 2 runs (22 atoms, 120 k-points, spin-polarised): 26 s (bands at 30 k-points) and 48 s (bands at 85 k-points) on 16 vCPUs (AMD EPYC).", "PBEsol+U DFPT permittivity and Born charges with their ground state (22 atoms, 48 k-points, 288-point k-mesh for the field's response in a reduced basis, spin-polarised): 6.7 min on 16 vCPUs (AMD EPYC).", "phono3py, harmonic phonons, after a fit of force constants to given forces (11 atoms, 810 q-points): 2.4 min on 16 vCPUs (Intel Xeon).", "phono3py, phonon Boltzmann transport by relaxation times with three-phonon scattering, after a fit of force constants to given forces (11 atoms, 810 q-points): 4.5 min on 16 vCPUs (Intel Xeon).", "Together these used 25 vCPU-hours."]}}